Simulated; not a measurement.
{"formula": "Ba3MgIn", "space_group": "Cmcm", "property": "optical response and colour of a metal", "method": {"name": "r²SCAN", "program": "dft", "known_error": "In our tests on 21 metals, its reflectance near 633 nm missed the measured one by 4 percentage points in the median, but by 19 to 28 in copper, TiN and AuAl₂, and in an earlier test by 38 in VN."}, "notes": ["The spectrum is that of independent particles, without local fields or spin–orbit coupling. The free electrons' damping isn't calculated, but taken as 0.1 eV. The transitions between bands are smeared by 0.1 eV, and their lifetimes, which would smooth peaks and dips, are left out.", "A reflectance is a flat surface's at normal incidence, and the colour is that of its mirror reflection in daylight. They and ε are means over polarisations. The film is free-standing and has that mean ε, and the sunlight is AM1.5G. The sphere is far smaller than the wavelength, and a value for a range is a mean over photon energy. The dip is the lowest clear local minimum from 390 to 750 nm, and its place is only rough.", "The lowest plasmon is taken as the first energy at which ε₁ rises through zero with an ε₂ under 2, or under 5 if that zero is sharp. The strongest peak of energy loss can lie far higher. Over 8 eV ε₁ often grazes zero, so the plasmon can be many eV wide, and another zero could have counted. Its energy hasn't been tested against measurement."], "structure": {"cell": {"a": 6.123, "b": 24.009, "c": 6.12}, "sites": [["Ba", "4c", 0, 0.076, 0.25], ["Ba", "4c", 0, 0.2495, 0.25], ["Ba", "4c", 0, 0.4228, 0.25], ["Mg", "4c", 0, 0.6619, 0.25], ["In", "4c", 0, 0.8402, 0.25]], "relaxed_in": "r²SCAN", "starting_structure": "a calculated one from the Alexandria database"}, "values": {"unscreened_plasma_energy_of_free_electrons_eV": 2.31, "least_unscreened_plasma_energy_over_polarisations_eV": 1.22, "polarisation_of_plasmon_and_onset": "along a", "lowest_plasmon_eV": 8.37, "interband_onset_eV": null, "reflectance_percent": {"450 nm": 51, "550 nm": 61, "633 nm": 51, "650 nm": 52}, "permittivity_at_633_nm": {"ε1": -2.8, "ε2": 12}, "dip_in_reflectance": {"wavelength_nm": 620, "reflectance_percent": 50}, "interband_ε2": {"0.5 eV": 51, "0.75 eV": 39, "1 eV": 30, "1.25 eV": 20, "1.5 eV": 15, "2 eV": 12, "3 eV": 4.9, "5 eV": 2.2}, "plasmonic_quality_−ε1/ε2_at_633_nm": 0.24, "colour_CIELAB": {"L*": 81, "a*": -11, "b*": 6, "C*": 12}, "sunlight_absorbed_by_an_opaque_piece_percent": 42, "daylight_through_a_10_nm_film_percent": 35, "width_of_hyperbolic_range_eV": 0.0, "absorption_of_a_small_sphere_in_water_um2_per_um3": {"400 to 700 nm": 35, "700 to 1350 nm": 7.7}, "mean_interband_ε2_from_800_to_2500_nm": 30}, "ground_state": {"method": "r²SCAN", "program": "dft", "energy_above_hull_meV_per_atom": 38, "magnetic_order": "none"}, "notes_on_the_results": {"notes": ["The free electrons' plasma energy is 2.31 eV (2.8 along a, 1.2 along b and 2.6 along c). The plasmon is given for light polarised along a, where the crystal conducts best. With the transitions between bands, the lowest plasmon lies at 8.37 eV, where that polarisation's ε₁ rises through zero and ε₂, with the free electrons' part, is 0.44.", "Up to 8 eV, the mean ε₂ of the transitions between bands has a local peak of 1.5 at 6.8 eV. For light polarised along a, the ε₂ of the transitions between bands is already over 1 at 0.3 eV, the lowest energy that is looked at, so no onset is given. A clear window, in which it stays under 1 just above the plasmon, is looked for only where the plasmon lies under 5 eV.", "At 633 nm, depending on the polarisation, it reflects 51% along a, 48% along b and 52% along c, a contrast of 4 points.", "The absorption of a small sphere of it in water has no strong, clear peak between 0.5 and 5 eV, but rises to 160 μm² per μm³ by 5 eV. The sphere's plasmon needs ε₁ near −3.5 and a small ε₂.", "From 0.3 eV, the lowest energy that is looked at, to 0.86 eV, ε₁ is negative for one polarisation and positive for another. But to count as hyperbolic it has to be larger in size than ε₂ in both, and no such range is 0.05 eV wide. Within that stretch it comes nearest at 0.32 eV, where ε is −45 + 84i along a, 31 + 57i along b and −15 + 81i along c."]}, "run_times": {"this_property": ["r²SCAN single point with independent-particle optics (10 atoms, 128 k-points, 32-point k-mesh for the optics, 200 bands, k·p interpolation between the k-points): 1.9 min on 4 vCPUs (AMD EPYC)."]}}